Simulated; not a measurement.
{"pair": "V–Au", "atomic_numbers": [23, 79], "series": ["Short-range repulsion between V and another atom", "Short-range repulsion between Au and another atom"], "about": "The energy of two neutral atoms as they're pushed together, over that of the separate atoms in the same method. It sets how an ion scatters and slows in plasma etching, sputtering and implantation. Each value is that of the lowest electronic state found with the nuclei at rest. A real collision can be too fast to stay in that state, and can eject electrons, and in a solid the neighbours change the last few eV.", "method": "All-electron calculations in PySCF, spin-unrestricted, with scalar relativity (spin-free X2C), Gaussian nuclei, density fitting and no spin–orbit coupling. The basis is Dyall's uncontracted all-electron triple-zeta one, to which we added even-tempered diffuse functions, and d and f functions in its gaps. It has no counterpoise correction. Of the functionals, r²SCAN is the main one, and only ωB97M-V has a term for dispersion.", "search": "At each distance r²SCAN searched the spins and the numbers of filled σ, π, δ and φ orbitals, in the like double-zeta basis, with real orbitals and the symmetry C2v. It moved one electron at a time, tried the neighbouring distances' configurations and orbitals, and tried opposite spins on the two atoms. The other methods ranked up to twelve of its configurations within 2 eV of its lowest, in that basis. Its own lowest few and each of theirs were then run in the triple-zeta basis, where each method gives its lowest. They all start from r²SCAN's orbitals, so they can miss a state that it puts higher or lacks, as where Hartree–Fock would part the two spins further, or slide into another of the same symmetry. No solution's stability was tested, so one may be a saddle point, and too high. For each free atom, up to eight within 2 eV were run in every method. A d-block atom was also run from every high-spin filling of its s and d orbitals, and of their hybrids. Under about 100 eV, Hartree–Fock then made a like search of its own for the pair, and gives the lower of its two results. MP2 and CCSD(T) weren't run on that search's states.", "correlated_methods": "CCSD(T) is unrestricted MP2 in the triple-zeta basis, plus the difference between CCSD(T) and MP2 in the double-zeta one, without its highest empty orbitals. For the pair it's the lowest over the configurations that are lowest in r²SCAN, ωB97M-V or MP2. A run with an amplitude over 0.6 has broken down, and isn't counted, for the pair or for an atom. CCSD(T) also needs the same Hartree–Fock determinant in both bases. So under 100 eV it isn't given where a jump in the difference between their MP2 correlation energies suggests otherwise, as at about 0.2% of points. MP2 and CCSD(T) correlate the outer 46 of the 102 electrons, and are given only at distances where a gap still lies between those and the rest. In MP2 tests of four heavy pairs that freeze shallow shells, that raised the repulsion by up to 4% at 20 to 110 eV, and by up to 16% at a few eV.", "formulas": "ZBL, Kr–C and Molière aren't calculations of this pair. They're the general screened Coulomb formulas that simulators of sputtering and implantation use, with the last two on Firsov's screening length, as in SDTrimSP's manual (Mutzke et al., report IPP 2019-02).", "numerical_checks": "A sample of 89 pairs was searched again, about twice as widely. Atoms with open d shells are the hardest to search, and there is one such atom in 39 of those pairs, and two in 14. Of the sample's 1845 distances, the second search was over 0.05 eV lower at 5 (at worst by 0.08 eV, for Mg–La at 2.2 Å, or 4% of its energy of 2.11 eV), and the first at 4 (at worst by 0.12 eV, for Br–Zr at 2 Å, or 7.1% of its energy of -1.67 eV). At 24 test geometries of 12 pairs, a much finer grid, exact integrals on the same density, and dropping fewer nearly dependent functions each moved r²SCAN's repulsion by at most 0.004 eV, and at most 0.7%.", "lab_check": "This sort of pair hasn't been checked against measurements, which we have only for pairs of noble gases. Pairs of noble gases missed our check against 26 curves of 14 pairs, which were fitted to the scattering of fast beams between 1954 and 1974, and mostly come from one review (Leonas, Sov. Phys. Usp. 15, 266 (1973)). At the middles of those curves, from 0.4 to 78 eV, r²SCAN's closest approach is off by a mean 5.4% (the mark was 5%, the signed mean is +3.7% and the worst 13%), CCSD(T)'s by 5.4% and the ZBL formula's by 9.7%. In its changes between pairs, of a mean 0.61 Å, r²SCAN is off by 21% (the mark was a third), with the right sign in 219 of the 222 over 0.1 Å.", "doubts": ["CCSD(T) puts the free V atom's configuration that is lowest in r²SCAN 0.3 eV over another. So the two methods' curves end in unlike atoms, and r²SCAN's last few eV are less sure, as are the formulas' errors against them.", "Some of these results are doubtful; see the notes after them."], "free_atoms_in_r²SCAN": {"V": {"spin": 5, "highest_filled_level_eV": -2.8, "spin_in_other_methods": {"ωB97M-V": 3, "Hartree–Fock": 3, "CCSD(T)": 3}}, "Au": {"spin": 1, "highest_filled_level_eV": -6.33}}, "energies_eV": [{"distance_Å": 0.3, "r²SCAN": 10107.9, "LDA": 10086.5, "PBE0": 10103.0, "ωB97M-V": 10107.4, "Hartree–Fock": 10116.6, "ZBL": 10902.2, "Kr–C": 10049.8, "Molière": 10762.0}, {"distance_Å": 0.35, "r²SCAN": 6747.0, "LDA": 6728.5, "PBE0": 6743.2, "ωB97M-V": 6747.0, "Hartree–Fock": 6756.6, "MP2": 6748.8, "CCSD(T)": 6750.7, "ZBL": 7289.8, "Kr–C": 6686.9, "Molière": 7502.2}, {"distance_Å": 0.4, "r²SCAN": 4605.2, "LDA": 4590.5, "PBE0": 4602.6, "ωB97M-V": 4605.4, "Hartree–Fock": 4613.3, "MP2": 4602.9, "CCSD(T)": 4605.9, "ZBL": 5045.8, "Kr–C": 4596.0, "Molière": 5390.7}, {"distance_Å": 0.45, "r²SCAN": 3235.2, "LDA": 3223.1, "PBE0": 3233.3, "ωB97M-V": 3235.8, "Hartree–Fock": 3242.0, "MP2": 3232.7, "CCSD(T)": 3235.4, "ZBL": 3590.4, "Kr–C": 3242.8, "Molière": 3957.7}, {"distance_Å": 0.5, "r²SCAN": 2339.6, "LDA": 2329.2, "PBE0": 2338.3, "ωB97M-V": 2340.5, "Hartree–Fock": 2346.3, "MP2": 2337.4, "CCSD(T)": 2340.0, "ZBL": 2612.9, "Kr–C": 2338.3, "Molière": 2951.9}, {"distance_Å": 0.6, "r²SCAN": 1292.9, "LDA": 1285.0, "PBE0": 1292.3, "ωB97M-V": 1294.2, "Hartree–Fock": 1299.5, "MP2": 1290.9, "CCSD(T)": 1293.6, "ZBL": 1458.2, "Kr–C": 1280.7, "Molière": 1698.1}, {"distance_Å": 0.7, "r²SCAN": 727.0, "LDA": 721.0, "PBE0": 726.5, "ωB97M-V": 727.9, "Hartree–Fock": 731.9, "MP2": 724.7, "CCSD(T)": 726.9, "ZBL": 857.7, "Kr–C": 739.7, "Molière": 1007.6}, {"distance_Å": 0.8, "r²SCAN": 420.7, "LDA": 416.2, "PBE0": 420.5, "ωB97M-V": 421.6, "Hartree–Fock": 425.2, "MP2": 418.6, "CCSD(T)": 420.7, "ZBL": 524.6, "Kr–C": 444.0, "Molière": 610.9}, {"distance_Å": 0.9, "r²SCAN": 252.4, "LDA": 248.7, "PBE0": 252.4, "ωB97M-V": 253.2, "Hartree–Fock": 256.9, "MP2": 250.5, "CCSD(T)": 252.5, "ZBL": 330.8, "Kr–C": 274.1, "Molière": 376.4}, {"distance_Å": 1.0, "r²SCAN": 155.4, "LDA": 152.2, "PBE0": 155.4, "ωB97M-V": 156.2, "Hartree–Fock": 160.1, "MP2": 153.5, "CCSD(T)": 155.6, "ZBL": 214.1, "Kr–C": 172.8, "Molière": 234.8}, {"distance_Å": 1.1, "r²SCAN": 96.95, "LDA": 94.09, "PBE0": 97.17, "ωB97M-V": 97.8, "Hartree–Fock": 101.8, "MP2": 95.12, "CCSD(T)": 97.27, "ZBL": 141.6, "Kr–C": 110.7, "Molière": 148.0}, {"distance_Å": 1.2, "r²SCAN": 61.05, "LDA": 58.47, "PBE0": 61.39, "ωB97M-V": 61.91, "Hartree–Fock": 66.07, "MP2": 59.18, "CCSD(T)": 61.33, "ZBL": 95.54, "Kr–C": 71.77, "Molière": 94.06}, {"distance_Å": 1.3, "r²SCAN": 38.6, "LDA": 36.23, "PBE0": 39.07, "ωB97M-V": 39.58, "Hartree–Fock": 43.68, "MP2": 36.77, "CCSD(T)": 38.82, "ZBL": 65.63, "Kr–C": 46.96, "Molière": 60.19}, {"distance_Å": 1.4, "r²SCAN": 24.27, "LDA": 22.07, "PBE0": 24.86, "ωB97M-V": 25.34, "Hartree–Fock": 29.49, "MP2": 22.63, "CCSD(T)": 24.57, "ZBL": 45.83, "Kr–C": 30.97, "Molière": 38.75}, {"distance_Å": 1.5, "r²SCAN": 14.91, "LDA": 12.91, "PBE0": 15.61, "ωB97M-V": 16.12, "Hartree–Fock": 20.12, "MP2": 14.29, "CCSD(T)": 15.48, "ZBL": 32.48, "Kr–C": 20.54, "Molière": 25.07}, {"distance_Å": 1.6, "r²SCAN": 8.66, "LDA": 6.926, "PBE0": 9.381, "ωB97M-V": 9.906, "Hartree–Fock": 13.4, "MP2": 8.289, "CCSD(T)": 9.215, "ZBL": 23.34, "Kr–C": 13.7, "Molière": 16.3}, {"distance_Å": 1.8, "r²SCAN": 1.793, "LDA": 0.478, "PBE0": 2.473, "ωB97M-V": 2.912, "Hartree–Fock": 5.584, "MP2": 1.861, "CCSD(T)": 2.323, "ZBL": 12.49, "Kr–C": 6.167, "Molière": 6.962}, {"distance_Å": 2.0, "r²SCAN": -1.197, "LDA": -2.189, "PBE0": -0.593, "ωB97M-V": -0.26, "Hartree–Fock": 1.745, "MP2": -1.029, "CCSD(T)": -0.74, "ZBL": 6.948, "Kr–C": 2.813, "Molière": 3.011}, {"distance_Å": 2.2, "r²SCAN": -2.433, "LDA": -3.145, "PBE0": -1.882, "ωB97M-V": -1.67, "Hartree–Fock": -0.116, "MP2": -2.3, "CCSD(T)": -2.054, "ZBL": 3.986, "Kr–C": 1.297, "Molière": 1.316}], "closest_approach": {"about": "The turning point of a head-on collision with that energy in the centre-of-mass frame, by interpolating each method's energies.", "values": [{"energy_eV": 1, "distance_Å": {"r²SCAN": 1.839, "LDA": 1.775, "PBE0": 1.876, "ωB97M-V": 1.9, "Hartree–Fock": 2.05, "MP2": 1.845, "CCSD(T)": 1.867, "ZBL": 2.733, "Kr–C": 2.268, "Molière": 2.267}, "formulas'_errors_in_%_of_r²SCAN's_distance": {"ZBL": 48.6, "Kr–C": 23.3, "Molière": 23.2}, "of_the_methods_but_Hartree–Fock": {"spread_in_%_of_r²SCAN's_distance": 6.8, "against_ZBL": "all stop the atoms closer together"}}, {"energy_eV": 3, "distance_Å": {"r²SCAN": 1.75, "LDA": 1.7, "PBE0": 1.777, "ωB97M-V": 1.796, "Hartree–Fock": 1.923, "MP2": 1.75, "CCSD(T)": 1.771, "ZBL": 2.306, "Kr–C": 1.984, "Molière": 2.001}, "formulas'_errors_in_%_of_r²SCAN's_distance": {"ZBL": 31.8, "Kr–C": 13.3, "Molière": 14.3}, "of_the_methods_but_Hartree–Fock": {"spread_in_%_of_r²SCAN's_distance": 5.5, "against_ZBL": "all stop the atoms closer together"}}, {"energy_eV": 10, "distance_Å": {"r²SCAN": 1.575, "LDA": 1.543, "PBE0": 1.588, "ωB97M-V": 1.598, "Hartree–Fock": 1.67, "MP2": 1.567, "CCSD(T)": 1.585, "ZBL": 1.874, "Kr–C": 1.678, "Molière": 1.714}, "formulas'_errors_in_%_of_r²SCAN's_distance": {"ZBL": 19.0, "Kr–C": 6.6, "Molière": 8.9}, "of_the_methods_but_Hartree–Fock": {"spread_in_%_of_r²SCAN's_distance": 3.5, "against_ZBL": "all stop the atoms closer together"}}, {"energy_eV": 30, "distance_Å": {"r²SCAN": 1.355, "LDA": 1.339, "PBE0": 1.359, "ωB97M-V": 1.362, "Hartree–Fock": 1.396, "MP2": 1.342, "CCSD(T)": 1.356, "ZBL": 1.524, "Kr–C": 1.408, "Molière": 1.459}, "formulas'_errors_in_%_of_r²SCAN's_distance": {"ZBL": 12.5, "Kr–C": 3.9, "Molière": 7.7}, "of_the_methods_but_Hartree–Fock": {"spread_in_%_of_r²SCAN's_distance": 1.7, "against_ZBL": "all stop the atoms closer together"}}, {"energy_eV": 100, "distance_Å": {"r²SCAN": 1.093, "LDA": 1.087, "PBE0": 1.094, "ωB97M-V": 1.095, "Hartree–Fock": 1.104, "MP2": 1.089, "CCSD(T)": 1.094, "ZBL": 1.188, "Kr–C": 1.123, "Molière": 1.186}, "formulas'_errors_in_%_of_r²SCAN's_distance": {"ZBL": 8.7, "Kr–C": 2.7, "Molière": 8.5}, "of_the_methods_but_Hartree–Fock": {"spread_in_%_of_r²SCAN's_distance": 0.7, "against_ZBL": "all stop the atoms closer together"}}, {"energy_eV": 300, "distance_Å": {"r²SCAN": 0.866, "LDA": 0.863, "PBE0": 0.865, "ωB97M-V": 0.866, "Hartree–Fock": 0.868, "MP2": 0.864, "CCSD(T)": 0.866, "ZBL": 0.922, "Kr–C": 0.881, "Molière": 0.948}, "formulas'_errors_in_%_of_r²SCAN's_distance": {"ZBL": 6.5, "Kr–C": 1.8, "Molière": 9.5}, "of_the_methods_but_Hartree–Fock": {"spread_in_%_of_r²SCAN's_distance": 0.4, "against_ZBL": "all stop the atoms closer together"}}, {"energy_eV": 1000, "distance_Å": {"r²SCAN": 0.644, "LDA": 0.643, "PBE0": 0.644, "ωB97M-V": 0.644, "Hartree–Fock": 0.645, "MP2": 0.644, "CCSD(T)": 0.644, "ZBL": 0.67, "Kr–C": 0.644, "Molière": 0.701}, "formulas'_errors_in_%_of_r²SCAN's_distance": {"ZBL": 4.0, "Kr–C": 0.0, "Molière": 8.9}, "of_the_methods_but_Hartree–Fock": {"spread_in_%_of_r²SCAN's_distance": 0.2, "against_ZBL": "all stop the atoms closer together"}}, {"energy_eV": 3000, "distance_Å": {"r²SCAN": 0.4613, "LDA": 0.4607, "PBE0": 0.4612, "ωB97M-V": 0.4613, "Hartree–Fock": 0.4617, "MP2": 0.4612, "CCSD(T)": 0.4613, "ZBL": 0.4779, "Kr–C": 0.4616, "Molière": 0.4972}, "formulas'_errors_in_%_of_r²SCAN's_distance": {"ZBL": 3.6, "Kr–C": 0.1, "Molière": 7.8}, "of_the_methods_but_Hartree–Fock": {"spread_in_%_of_r²SCAN's_distance": 0.1, "against_ZBL": "all stop the atoms closer together"}}]}, "momentum_transfer_cross_section": {"about": "The classical scattering integral of 1 − cos θ over the impact area, at that energy in the centre-of-mass frame, by our own quadrature. A calculated curve counts only where it's positive, so the pair's attraction is left out. The nuclear stopping is the energy that the moving atom loses to one at rest, integrated over the impact area, and so is that area times half its loss in a head-on collision. It's for the elements' mean masses, and leaves out electronic stopping.", "values": [{"energy_eV": 100, "area_Å²": {"r²SCAN": 4.32, "LDA": 4.27, "PBE0": 4.33, "ωB97M-V": 4.34, "Hartree–Fock": 4.44, "MP2": 4.27, "CCSD(T)": 4.33, "ZBL": 5.14, "Kr–C": 4.55, "Molière": 5.01}, "formulas'_errors_in_%_of_r²SCAN's_area": {"ZBL": 19.0, "Kr–C": 5.2, "Molière": 15.8}, "nuclear_stopping": {"V on Au": {"energy_in_the_laboratory_eV": 126, "eV_Å²": {"r²SCAN": 178.0, "ZBL": 211.0}}, "Au on V": {"energy_in_the_laboratory_eV": 487, "eV_Å²": {"r²SCAN": 687.0, "ZBL": 817.0}}}}, {"energy_eV": 300, "area_Å²": {"r²SCAN": 2.77, "LDA": 2.75, "PBE0": 2.77, "ωB97M-V": 2.77, "Hartree–Fock": 2.79, "MP2": 2.76, "CCSD(T)": 2.77, "ZBL": 3.17, "Kr–C": 2.88, "Molière": 3.29}, "formulas'_errors_in_%_of_r²SCAN's_area": {"ZBL": 14.3, "Kr–C": 4.0, "Molière": 18.7}, "nuclear_stopping": {"V on Au": {"energy_in_the_laboratory_eV": 378, "eV_Å²": {"r²SCAN": 342.0, "ZBL": 390.0}}, "Au on V": {"energy_in_the_laboratory_eV": 1460, "eV_Å²": {"r²SCAN": 1320.0, "ZBL": 1510.0}}}}, {"energy_eV": 1000, "area_Å²": {"r²SCAN": 1.58, "LDA": 1.57, "PBE0": 1.58, "ωB97M-V": 1.58, "Hartree–Fock": 1.58, "MP2": 1.57, "CCSD(T)": 1.58, "ZBL": 1.73, "Kr–C": 1.6, "Molière": 1.89}, "formulas'_errors_in_%_of_r²SCAN's_area": {"ZBL": 9.9, "Kr–C": 1.3, "Molière": 19.6}, "nuclear_stopping": {"V on Au": {"energy_in_the_laboratory_eV": 1259, "eV_Å²": {"r²SCAN": 648.0, "ZBL": 712.0}}, "Au on V": {"energy_in_the_laboratory_eV": 4867, "eV_Å²": {"r²SCAN": 2510.0, "ZBL": 2750.0}}}}, {"energy_eV": 3000, "area_Å²": {"r²SCAN": 0.857, "LDA": 0.854, "PBE0": 0.856, "ωB97M-V": 0.857, "Hartree–Fock": 0.858, "MP2": 0.856, "CCSD(T)": 0.857, "ZBL": 0.918, "Kr–C": 0.854, "Molière": 1.01}, "formulas'_errors_in_%_of_r²SCAN's_area": {"ZBL": 7.2, "Kr–C": -0.3, "Molière": 17.6}, "nuclear_stopping": {"V on Au": {"energy_in_the_laboratory_eV": 3776, "eV_Å²": {"r²SCAN": 1060.0, "ZBL": 1130.0}}, "Au on V": {"energy_in_the_laboratory_eV": 14600, "eV_Å²": {"r²SCAN": 4080.0, "ZBL": 4380.0}}}}]}, "electronic_states": {"about": "In r²SCAN. The screening is the energy as a share of the bare nuclei's repulsion. The spin is the excess of electrons with one spin over those with the other, or 2S. Where S² is well over S(S + 1), the determinant mixes several spin states, and its spin needn't be the true ground state's. Other methods' spins are given where their lowest configuration's differs. A dipole is positive if the second atom's end is. The next configuration's energy is over the lowest's, and is given only where one that was run lies within 1 eV. It has to differ in its numbers of σ, π, δ or φ electrons, or of doubly filled orbitals.", "values": [{"distance_Å": 0.3, "screening": 0.116, "electrons": "36 σ, 42 π, 20 δ, 4 φ", "spin": 2, "S²": 2.01, "highest_filled_level_eV": -5.67, "dipole_D": 1.58, "next_configuration_eV": 0.54, "starts_tried": 9}, {"distance_Å": 0.35, "screening": 0.0903, "electrons": "36 σ, 42 π, 20 δ, 4 φ", "spin": 2, "S²": 2.01, "highest_filled_level_eV": -5.55, "dipole_D": 1.51, "starts_tried": 11}, {"distance_Å": 0.4, "screening": 0.0704, "electrons": "36 σ, 42 π, 20 δ, 4 φ", "spin": 2, "S²": 2.01, "highest_filled_level_eV": -3.51, "dipole_D": -1.44, "starts_tried": 12}, {"distance_Å": 0.45, "screening": 0.0556, "electrons": "36 σ, 42 π, 20 δ, 4 φ", "spin": 2, "S²": 2.02, "highest_filled_level_eV": -3.37, "dipole_D": -1.5, "next_configuration_eV": 0.34, "starts_tried": 22}, {"distance_Å": 0.5, "screening": 0.0447, "electrons": "36 σ, 42 π, 20 δ, 4 φ", "spin": 2, "S²": 2.02, "highest_filled_level_eV": -3.4, "dipole_D": -1.34, "next_configuration_eV": 0.47, "starts_tried": 23}, {"distance_Å": 0.6, "screening": 0.0296, "electrons": "37 σ, 42 π, 19 δ, 4 φ", "spin": 4, "S²": 6.01, "highest_filled_level_eV": -3.99, "dipole_D": -3.44, "next_configuration_eV": 0.77, "starts_tried": 23}, {"distance_Å": 0.7, "screening": 0.0195, "electrons": "38 σ, 42 π, 18 δ, 4 φ", "spin": 4, "S²": 6.02, "highest_filled_level_eV": -4.16, "dipole_D": -3.05, "starts_tried": 26}, {"distance_Å": 0.8, "screening": 0.0129, "electrons": "38 σ, 42 π, 18 δ, 4 φ", "spin": 4, "S²": 6.02, "highest_filled_level_eV": -3.82, "dipole_D": -2.73, "next_configuration_eV": 0.97, "starts_tried": 24}, {"distance_Å": 0.9, "screening": 0.00868, "electrons": "38 σ, 42 π, 18 δ, 4 φ", "spin": 4, "S²": 6.03, "highest_filled_level_eV": -3.7, "dipole_D": -2.8, "next_configuration_eV": 0.94, "starts_tried": 21}, {"distance_Å": 1.0, "screening": 0.00594, "electrons": "38 σ, 42 π, 18 δ, 4 φ", "spin": 4, "S²": 6.03, "highest_filled_level_eV": -4.05, "dipole_D": -3.06, "next_configuration_eV": 0.97, "starts_tried": 24}, {"distance_Å": 1.1, "screening": 0.00408, "electrons": "38 σ, 42 π, 18 δ, 4 φ", "spin": 4, "S²": 6.03, "highest_filled_level_eV": -4.11, "dipole_D": -3.34, "next_configuration_eV": 0.78, "starts_tried": 25}, {"distance_Å": 1.2, "screening": 0.0028, "electrons": "38 σ, 42 π, 18 δ, 4 φ", "spin": 4, "S²": 6.03, "highest_filled_level_eV": -3.98, "dipole_D": -3.56, "next_configuration_eV": 0.27, "starts_tried": 20}, {"distance_Å": 1.3, "screening": 0.00192, "electrons": "39 σ, 41 π, 18 δ, 4 φ", "spin": 4, "S²": 6.01, "highest_filled_level_eV": -4.03, "dipole_D": -0.22, "next_configuration_eV": 0.25, "starts_tried": 21}, {"distance_Å": 1.4, "screening": 0.0013, "electrons": "39 σ, 41 π, 18 δ, 4 φ", "spin": 4, "S²": 6.02, "highest_filled_level_eV": -3.66, "dipole_D": -1.27, "next_configuration_eV": 0.69, "starts_tried": 22}, {"distance_Å": 1.5, "screening": 0.000855, "electrons": "39 σ, 41 π, 18 δ, 4 φ", "spin": 4, "S²": 6.02, "highest_filled_level_eV": -3.25, "dipole_D": -1.04, "next_configuration_eV": 0.73, "starts_tried": 17}, {"distance_Å": 1.6, "screening": 0.00053, "electrons": "39 σ, 41 π, 18 δ, 4 φ", "spin": 4, "S²": 6.02, "highest_filled_level_eV": -3.37, "dipole_D": -0.55, "next_configuration_eV": 0.66, "starts_tried": 16}, {"distance_Å": 1.8, "screening": 0.000123, "electrons": "39 σ, 41 π, 18 δ, 4 φ", "spin": 4, "S²": 6.02, "highest_filled_level_eV": -3.8, "dipole_D": -0.71, "next_configuration_eV": 0.21, "starts_tried": 21}, {"distance_Å": 2.0, "screening": -9.15e-05, "electrons": "39 σ, 41 π, 18 δ, 4 φ", "spin": 4, "S²": 6.02, "highest_filled_level_eV": -3.88, "dipole_D": -1.23, "next_configuration_eV": 0.03, "starts_tried": 20}, {"distance_Å": 2.2, "screening": -0.000205, "electrons": "39 σ, 42 π, 17 δ, 4 φ", "spin": 4, "S²": 6.02, "highest_filled_level_eV": -4.33, "dipole_D": -1.87, "next_configuration_eV": 0.04, "starts_tried": 22}]}, "convergence_with_the_basis": [{"distance_Å": 0.45, "r²SCAN_eV": {"double_zeta": 3277.0, "triple_zeta": 3235.2, "quadruple_zeta": 3231.7}, "triple_over_quadruple_in_%": 0.1}, {"distance_Å": 0.9, "r²SCAN_eV": {"double_zeta": 258.6, "triple_zeta": 252.4, "quadruple_zeta": 250.9}, "triple_over_quadruple_in_%": 0.6}, {"distance_Å": 1.4, "r²SCAN_eV": {"double_zeta": 24.87, "triple_zeta": 24.27, "quadruple_zeta": 24.21}, "triple_over_quadruple_in_%": 0.3}, {"distance_Å": 1.8, "r²SCAN_eV": {"double_zeta": 1.84, "triple_zeta": 1.793, "quadruple_zeta": 1.787}, "triple_over_quadruple_in_%": 0.3}], "against_VASP": {"about": "How close VASP's PAW files can come. These are other runs than those above: r²SCAN without spin and with Fermi smearing of 0.3 eV, for the pair and its atoms, so that both codes treat spin and occupations alike. The values are free energies. VASP had its PBE-made files, a cubic box of 11 Å and the stated cutoff. Its error is against PySCF with all electrons, and includes those of its frozen cores, its overlapping spheres, its cutoff and its box, and that of PySCF's basis. The box's reached 3.5% in tests with Cs, at 3 eV. VASP's error is given as a percentage only where the all-electron repulsion is over 3 eV. A null is a run that didn't converge or finish, as VASP's may not where its spheres overlap far.", "values": [{"distance_Å": 1.0, "all_electrons_eV": 153.7, "VASP_eV": {"V and Au at 400 eV": 52.47, "V_pv and Au at 400 eV": 101.1, "V_sv_GW and Au_sv_GW at 900 eV": 184.2}, "error_in_%": {"V and Au at 400 eV": -65.9, "V_pv and Au at 400 eV": -34.2, "V_sv_GW and Au_sv_GW at 900 eV": 19.8}}, {"distance_Å": 1.1, "all_electrons_eV": 95.35, "VASP_eV": {"V and Au at 400 eV": 34.32, "V_pv and Au at 400 eV": 64.86, "V_sv_GW and Au_sv_GW at 900 eV": 111.3}, "error_in_%": {"V and Au at 400 eV": -64.0, "V_pv and Au at 400 eV": -32.0, "V_sv_GW and Au_sv_GW at 900 eV": 16.7}}, {"distance_Å": 1.2, "all_electrons_eV": 59.31, "VASP_eV": {"V and Au at 400 eV": 22.97, "V_pv and Au at 400 eV": 43.29, "V_sv_GW and Au_sv_GW at 900 eV": 67.64}, "error_in_%": {"V and Au at 400 eV": -61.3, "V_pv and Au at 400 eV": -27.0, "V_sv_GW and Au_sv_GW at 900 eV": 14.0}}, {"distance_Å": 1.3, "all_electrons_eV": 36.79, "VASP_eV": {"V and Au at 400 eV": 15.64, "V_pv and Au at 400 eV": 29.64, "V_sv_GW and Au_sv_GW at 900 eV": 40.76}, "error_in_%": {"V and Au at 400 eV": -57.5, "V_pv and Au at 400 eV": -19.4, "V_sv_GW and Au_sv_GW at 900 eV": 10.8}}, {"distance_Å": 1.4, "all_electrons_eV": 22.55, "VASP_eV": {"V and Au at 400 eV": 10.69, "V_pv and Au at 400 eV": 20.14, "V_sv_GW and Au_sv_GW at 900 eV": 24.2}, "error_in_%": {"V and Au at 400 eV": -52.6, "V_pv and Au at 400 eV": -10.7, "V_sv_GW and Au_sv_GW at 900 eV": 7.3}}, {"distance_Å": 1.5, "all_electrons_eV": 13.4, "VASP_eV": {"V and Au at 400 eV": 7.137, "V_pv and Au at 400 eV": 13.06, "V_sv_GW and Au_sv_GW at 900 eV": 14.03}, "error_in_%": {"V and Au at 400 eV": -46.7, "V_pv and Au at 400 eV": -2.6, "V_sv_GW and Au_sv_GW at 900 eV": 4.7}}, {"distance_Å": 1.6, "all_electrons_eV": 7.418, "VASP_eV": {"V and Au at 400 eV": 4.37, "V_pv and Au at 400 eV": 7.739, "V_sv_GW and Au_sv_GW at 900 eV": 7.682}, "error_in_%": {"V and Au at 400 eV": -41.1, "V_pv and Au at 400 eV": 4.3, "V_sv_GW and Au_sv_GW at 900 eV": 3.6}}, {"distance_Å": 1.8, "all_electrons_eV": 0.873, "VASP_eV": {"V and Au at 400 eV": 0.251, "V_pv and Au at 400 eV": 1.167, "V_sv_GW and Au_sv_GW at 900 eV": 0.948}}, {"distance_Å": 2.0, "all_electrons_eV": -1.885, "VASP_eV": {"V and Au at 400 eV": -2.034, "V_pv and Au at 400 eV": -1.78, "V_sv_GW and Au_sv_GW at 900 eV": -1.854}}, {"distance_Å": 2.2, "all_electrons_eV": -2.879, "VASP_eV": {"V and Au at 400 eV": -2.928, "V_pv and Au at 400 eV": -2.835, "V_sv_GW and Au_sv_GW at 900 eV": -2.856}}]}, "notes_on_the_results": {"doubts": ["At 1.5 Å a coupled-cluster amplitude is over 0.25, so one determinant describes the pair poorly, and MP2 and CCSD(T) are less sure there."]}, "run_times": ["a free atom's levels in PySCF, in r²SCAN and then Hartree–Fock, to choose its frozen core, 2 runs (1 atoms): 5 to 28 s each on 16 vCPUs (AMD EPYC).", "all-electron runs of a free atom in PySCF: a search of its configurations in r²SCAN, and then LDA, PBE0, ωB97M-V, Hartree–Fock, MP2 and CCSD(T), 2 runs (1 atoms): 83 to 179 s each on 16 vCPUs (AMD EPYC).", "all-electron runs of the pair at each distance in PySCF: a search of its configurations in r²SCAN, and then LDA, PBE0, ωB97M-V, Hartree–Fock, MP2 and CCSD(T) (2 atoms): 9,907 s on 32 vCPUs (AMD EPYC).", "a search of the pair's configurations, in all-electron Hartree–Fock in PySCF (2 atoms): 3,689 s on 32 vCPUs (AMD EPYC).", "all-electron runs of a free atom in PySCF, from each high-spin filling of its s and d orbitals: r²SCAN, LDA, PBE0, ωB97M-V, Hartree–Fock, MP2 and CCSD(T), 2 runs (1 atoms): 87 to 163 s each on 16 vCPUs (AMD EPYC, Intel Xeon).", "all-electron r²SCAN single points without spin in PySCF, of the pair and its atoms (2 atoms): 368 s on 16 vCPUs (AMD EPYC)."]}